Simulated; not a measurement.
{"formula": "Ca3GeO", "space_group": "Pnma", "property": "lattice thermal conductivity", "of": {"temperature_K": 600}, "method": {"name": "the phonons' Boltzmann equation with three-phonon, four-phonon and isotope scattering, and wave-like tunnelling between branches, on forces from r²SCAN", "program": "The DFT code, phono3py 4.13 and FourPhonon 1.3, with our own scripts for the force constants", "known_error": "In our test of r²SCAN near 300 K on 7 crystals with such strongly damped phonons, it was typically a factor of 1.4 from the measured value, and mostly too low."}, "notes": ["The conductivity is a mean over directions, for the perfect lattice as it is at 0 K, whether or not that survives to this temperature.", "The force constants were fitted to the forces in 70 randomly displaced supercells, with Born charges found by perturbation theory with r²SCAN.", "The strongest bonds set the cubic forces' share, which says little of a loosely held atom.", "The carriers' medians are weighted by the heat that each mode carries, and that of the free path needn't be the product of the other two. These medians follow whichever modes still carry the heat, so more scattering can raise them.", "Branches are counted from the lowest at each wavevector.", "The phonons' mesh has 405 wavevectors, and a listed mode's share of the heat is that of all its equivalent wavevectors together. The modes nearest Γ also stand for the longer waves that the mesh misses, so their shares, and those of the lowest frequencies, depend on the mesh. The four-phonon rates are sampled at random, so the lifetime and share of a mode that is scattered mostly that way can be far off.", "Tunnelling between branches is in the conductivity, and is left out of the shares of the heat and of the medians.", "The grains' walls are taken to scatter every phonon. The values by axis within one grain have the bulk crystal's tunnelling.", "An element's sites are numbered in the order in which the structure lists them.", "Wavevectors q are in the reciprocal axes of the conventional cell."], "caution": "Some of these results are doubtful; see the notes after them.", "values": {"conductivity_W_per_m_K": 1.6, "conductivity_by_axis_W_per_m_K": {"a": 1.6, "b": 1.5, "c": 1.6}, "isotopically_pure_conductivity_W_per_m_K": 1.6, "conductivity_in_100_nm_grains_W_per_m_K": 1.5, "conductivity_by_axis_within_one_100_nm_grain_W_per_m_K": {"a": 1.5, "b": 1.4, "c": 1.5}, "frequency_below_which_heat_is_carried_in_100_nm_grains_cm-1": {"50%": 107, "90%": 305}, "percent_of_heat_by_the_lowest_three_branches_in_100_nm_grains": 24, "lattice_thermal_diffusivity_mm2_per_s": 0.81, "isochoric_heat_capacity_MJ_per_m3_K": 1.94, "heat_carriers": {"median_free_path_nm": 1.5, "median_speed_km_per_s": 2.2, "median_lifetime_ps": 0.73, "percent_of_heat_capacity_that_carries_half_the_heat": 10}, "frequency_below_which_heat_is_carried_cm-1": {"50%": 98, "90%": 299}, "percent_of_heat_by_frequency_cm-1": {"0 to 50": 19, "50 to 100": 32, "100 to 150": 9, "150 to 200": 13, "200 to 250": 13, "250 to 300": 4, "300 to 350": 5, "350 to 400": 4, "over 400": 1}, "percent_of_heat_by_branch": {"1": 6, "2": 15, "3": 6, "4": 6, "5": 4, "6": 6, "7 to 60": 57}, "modes_that_carry_the_most_heat": [{"branch": 2, "at": "q = (0, 0, 1/9)", "equivalent_wavevectors": 2, "frequency_cm-1": 22, "speed_km_per_s": 3.8, "lifetime_ps": 21, "percent_of_heat": 2.2}, {"branch": 2, "at": "q = (0, 1/5, 0)", "equivalent_wavevectors": 2, "frequency_cm-1": 27, "speed_km_per_s": 3.7, "lifetime_ps": 14, "percent_of_heat": 2.0}, {"branch": 2, "at": "q = (1/9, 0, 1/9)", "equivalent_wavevectors": 4, "frequency_cm-1": 30, "speed_km_per_s": 3.5, "lifetime_ps": 8.0, "percent_of_heat": 1.3}, {"branch": 6, "at": "q = (0, 1/5, 1/9)", "equivalent_wavevectors": 4, "frequency_cm-1": 54, "speed_km_per_s": 5.1, "lifetime_ps": 2.5, "percent_of_heat": 1.0}, {"branch": 6, "at": "q = (0, 1/5, 0)", "equivalent_wavevectors": 2, "frequency_cm-1": 44, "speed_km_per_s": 5.6, "lifetime_ps": 3.1, "percent_of_heat": 1.0}, {"branch": 2, "at": "q = (1/9, 1/5, 1/9)", "equivalent_wavevectors": 8, "frequency_cm-1": 40, "speed_km_per_s": 3.6, "lifetime_ps": 2.8, "percent_of_heat": 1.0}, {"branch": 4, "at": "q = (1/9, 0, 0)", "equivalent_wavevectors": 2, "frequency_cm-1": 35, "speed_km_per_s": 5.9, "lifetime_ps": 3.6, "percent_of_heat": 1.0}, {"branch": 2, "at": "q = (1/9, 0, 0)", "equivalent_wavevectors": 2, "frequency_cm-1": 21, "speed_km_per_s": 3.7, "lifetime_ps": 8.4, "percent_of_heat": 0.9}], "heat_capacity_weighted_anharmonic_linewidth_percent_of_frequency": 5.6, "cubic_forces_at_classical_thermal_displacements_percent_of_harmonic": 21, "four_phonon_percent_of_heat_carrying_phonons_scattering": 24, "tunnelling_percent_of_conductivity": 30}, "structure": {"cell": {"a": 6.649, "b": 9.413, "c": 6.669}, "sites": [["Ca", "4c", 0.002, 0.25, 0.0384], ["Ca", "8d", 0.2353, 0.0195, 0.7353], ["Ge", "4c", 0.4934, 0.25, -0.0011], ["O", "4a", 0, 0, 0]], "relaxed_in": "r²SCAN", "starting_structure": "a measured one from the Crystallography Open Database"}, "ground_state": {"method": "r²SCAN", "program": "dft", "energy_above_hull_meV_per_atom": 0, "magnetic_order": "none"}, "notes_on_the_results": {"notes": ["The conductivity would be 28% higher without four-phonon scattering, and 2% lower in the relaxation-time approximation.", "Our own correction for the longest sound waves, which phono3py's mesh samples poorly, gives 4% of the conductivity.", "Tunnelling isn't calculated again for the mean values without four-phonon scattering, with one isotope of each element and in grains, but is held at 0.47 W/(m K).", "By the fitted force constants, the lowest optical mode at Γ is 26 cm⁻¹, with 99% of its kinetic energy on Ca (51% on Ca1 and 48% on Ca2); and the lowest mode of the waves that double the cell, at q = (0, 1/2, 0), is 32 cm⁻¹, with 89% of its kinetic energy on Ca (88% on Ca2) and 11% on Ge. Under 40 cm⁻¹ the fit can be off by tens of cm⁻¹, and can hide a weak instability.", "At 600 K its phonons are strongly damped. Heat then also shifts their frequencies, which is left out, and can change the value by a third or more.", "A separate calculation of its harmonic spectrum, by frozen waves, found no imaginary mode at its own wavevectors.", "The remaining notes are on the crystal's structure and ground state.", "In r²SCAN, a gap as narrow as this crystal's is often half the real one, or less."]}, "run_times": {"this_property": ["Drawing of randomly displaced supercells: 2 s on 4 vCPUs (AMD EPYC).", "r²SCAN single point, 74 runs: from 34 s (60 atoms, 18 k-points) to 2.5 min (100 atoms, 18 k-points) on 16 vCPUs, summing to 1.7 h.", "r²SCAN DFPT permittivity and Born charges with their ground state (20 atoms, 96 k-points, 567-point k-mesh for the density and further k-points of its own for the field's response): 11 min on 16 vCPUs (AMD EPYC).", "phono3py and FourPhonon, phonon Boltzmann transport with three-phonon scattering and randomly sampled four-phonon processes, after a fit of force constants to given forces (20 atoms, 405 three-phonon q-points): 4.7 min on 16 vCPUs (Intel Xeon).", "Together these used 32 vCPU-hours."]}}